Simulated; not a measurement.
{"formula": "LiCu2VSe4", "space_group": "P-42m", "property": "band gap", "method": {"name": "HSE06, without phonons or spin–orbit coupling, but for the values that name the coupling", "program": "dft", "known_error": "In our tests on nine compounds of Cu with an early transition metal, HSE06 was usually too wide, by 0.3 eV on average, and in two such oxides of Ag it was within 0.25."}, "values": {"band_gap_eV": 1.61, "gap_type": "indirect", "valence_top_at": "M", "conduction_bottom_at": "X", "least_direct_gap_eV": 1.8, "least_direct_gap_at": "M", "band_gap_with_spin_orbit_eV": 1.61}, "structure": {"cell": {"a": 5.553, "c": 6.183}, "sites": [["Li", "1a", 0, 0, 0], ["Cu", "2f", 0.5, 0, 0.5], ["V", "1c", 0, 0, 0.5], ["Se", "4n", 0.2398, 0.2398, 0.279]], "relaxed_in": "r²SCAN", "starting_structure": "a calculated one, made by putting other elements into a structure from the Materials Project or the Crystallography Open Database and relaxing it with the learned potential PET-OMat"}, "ground_state": {"method": "r²SCAN", "program": "dft", "energy_above_hull_meV_per_atom": 3, "band_gap_eV": 0.89, "magnetic_order": "none"}, "notes_on_the_results": {"notes": ["Spin–orbit coupling doesn't change the gap in r²SCAN on this structure, and so is taken not to change HSE06's."]}, "run_times": {"this_property": ["HSE06 single point with band energies (8 atoms, 5×5×5 k-mesh, bands at 5 k-points): 69 s on 16 vCPUs (Intel Xeon).", "r²SCAN+SOC single point with band energies (8 atoms, 5×5×5 k-mesh, with a search for the band edges over many further k-points): 49 s on 16 vCPUs (Intel Xeon).", "Together these used 31 vCPU-minutes.", "Of these, the runs added for a study of the band edges with spin–orbit coupling (methods run: r²SCAN+SOC) used 13 vCPU-minutes.", "A calculation may also rest on runs that weren't added for it."]}}